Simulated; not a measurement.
{"formula": "BaAgBi", "space_group": "P6_3/mmc", "property": "band gap", "method": {"name": "HSE06, without phonons or spin–orbit coupling, but for the values that name the coupling", "program": "dft", "known_error": "In our tests HSE06 closed several narrow gaps, of up to 0.3 eV, and an optical one of 0.75 eV. A zero can also be false where the real crystal has a lower symmetry."}, "caution": "The crystal's structure or ground state is in some doubt; see the notes after the results.", "structure": {"cell": {"a": 4.956, "c": 9.223}, "sites": [["Ba", "2a", 0, 0, 0], ["Ag", "2c", "1/3", "2/3", 0.25], ["Bi", "2d", "1/3", "2/3", 0.75]], "relaxed_in": "r²SCAN+rVV10", "starting_structure": "a measured one from the Crystallography Open Database"}, "values": {"band_gap_eV": 0.0, "band_gap_with_spin_orbit_eV": 0.0}, "ground_state": {"method": "r²SCAN+rVV10", "program": "dft", "energy_above_hull_meV_per_atom": 0, "band_gap_eV": 0.0, "band_gap_with_spin_orbit_eV": 0.0, "magnetic_order": "none"}, "notes_on_the_results": {"notes": ["The bands touch, cross or nearly do, so any gap is under 0.05 eV.", "The band edges aren't followed once the gap has closed, so how far the bands overlap or have crossed is unknown.", "When HSE06 is made self-consistent with spin–orbit coupling, any gap is still under 0.05 eV.", "The remaining notes are on the crystal's structure and ground state.", "The ground state's bands, in r²SCAN+rVV10, touch or overlap only slightly, and that functional can close a real gap."]}, "run_times": {"this_property": ["HSE06 single point with band energies (6 atoms, 108 k-points, bands at 1 k-point): 20 s on 16 vCPUs (AMD EPYC).", "HSE06+SOC single point with band energies, 2 runs (6 atoms, 108 k-points): 3.8 min (bands at 1 k-point) and 9.8 min (bands at 5 k-points) on 16 vCPUs (Intel Xeon).", "Together these used 3.7 vCPU-hours."]}}